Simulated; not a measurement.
{"formula": "Sr3SF3", "space_group": "R-3", "property": "band gap under pressure", "method": {"name": "r²SCAN, from cells of slightly less and more volume with the shape and atoms relaxed, at 0 K", "program": "dft", "known_error": "In our tests of r²SCAN on nine mostly stiff crystals without moments, the gap's dE/d ln V was on average 1.0 eV from the measured one and its dE/dP 7 meV per GPa, though a soft crystal's error per GPa can be many times that."}, "notes": ["The remaining notes are on the crystal's structure and ground state.", "The gap in r²SCAN is typically 20 to 30% too narrow, by our tests."], "caution": "Some of these results are doubtful; see the notes after them.", "structure": {"cell": {"a": 7.192, "c": 20.649}, "sites": [["Sr", "18f", -0.0002, 0.3307, 0.4142], ["S", "6c", 0, 0, 0.1666], ["F", "18f", -0.0006, 0.3344, 0.6268]], "relaxed_in": "r²SCAN", "starting_structure": "a calculated one from the Alexandria database"}, "values": {"gap_slope_with_pressure_meV_per_GPa": 32.9, "gap_slope_with_log_volume_eV": -1.7, "least_direct_gap_slope_with_log_volume_eV": null, "hydrostatic_bulk_modulus_GPa": 51.7}, "ground_state": {"method": "r²SCAN", "program": "dft", "energy_above_hull_meV_per_atom": 60, "band_gap_eV": 1.13, "magnetic_order": "none"}, "notes_on_the_results": {"notes": ["With 2% less and more volume (steps of 0.02 in ln V), and the shape and atoms relaxed, the pressure changes by +1.08 and −0.99 GPa, which is a bulk modulus of 51.7 GPa. Each 1% of volume changes a by 0.35% and c by 0.30%.", "The r²SCAN gap changes by +34 meV when squeezed and by −34 meV when stretched, so dE/d ln V is −1.70 eV and dE/dP is 32.9 meV per GPa.", "The least direct gap changes by +14 meV when squeezed and by −30 meV when stretched. Those make no single slope. The squeezed side alone gives a dE/d ln V of −0.72 eV and the stretched side −1.50, and neither counts as a result."]}, "run_times": {"this_property": ["r²SCAN relaxation in a fixed cell, 5 runs (14 atoms, 162 k-points): from 8 s to 13 s (both of those: 3 steps) on 16 vCPUs (AMD EPYC), summing to 52 s.", "r²SCAN single point with band energies, 3 runs (14 atoms, 50 k-points, bands at 16 k-points): 8 to 15 s each on 4 vCPUs (AMD EPYC), summing to 35 s.", "Together these used 16 vCPU-minutes."]}}